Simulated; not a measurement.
{"formula": "NbS3", "space_group": "P2_1/m", "property": "optical response and colour of a metal", "method": {"name": "r²SCAN+rVV10", "program": "dft", "known_error": "In our tests on 21 metals, its reflectance near 633 nm missed the measured one by 4 percentage points in the median, but by 19 to 28 in copper, TiN and AuAl₂, and in an earlier test by 38 in VN."}, "notes": ["The spectrum is that of independent particles, without local fields or spin–orbit coupling. The free electrons' damping isn't calculated, but taken as 0.1 eV. The transitions between bands are smeared by 0.1 eV, and their lifetimes, which would smooth peaks and dips, are left out.", "Local fields would change ε most for light polarised perpendicular to its layers.", "The lowest plasmon is taken as the first energy at which ε₁ rises through zero with an ε₂ under 2, or under 5 if that zero is sharp. The strongest peak of energy loss can lie far higher. Over 8 eV ε₁ often grazes zero, so the plasmon can be many eV wide, and another zero could have counted. Its energy hasn't been tested against measurement.", "The remaining notes are on the crystal's structure and ground state.", "A crystal with this formula and space group has been made, but this one began from another, predicted structure, and needn't have the same arrangement of atoms."], "structure": {"cell": {"a": 4.901, "b": 3.35, "c": 8.937, "beta": 97.89}, "sites": [["Nb", "2e", 0.2085, 0.25, 0.3354], ["S", "2e", 0.0709, 0.25, 0.8287], ["S", "2e", 0.5957, 0.25, 0.8299], ["S", "2e", 0.7378, 0.25, 0.451]], "relaxed_in": "r²SCAN+rVV10", "starting_structure": "a calculated one from the Alexandria database"}, "values": {"unscreened_plasma_energy_of_free_electrons_eV": 4.88, "least_unscreened_plasma_energy_over_polarisations_eV": 1.62, "polarisation_of_plasmon_and_onset": "in the direction in which the crystal conducts best", "lowest_plasmon_eV": 8.74, "interband_onset_eV": null, "reflectance_percent": {"450 nm": 27, "550 nm": 38, "633 nm": 41, "650 nm": 42}, "permittivity_at_633_nm": {"ε1": 2.6, "ε2": 5.2}, "dip_in_reflectance": {"wavelength_nm": 450, "reflectance_percent": 27}, "interband_ε2": {"0.5 eV": 19, "0.75 eV": 4.7, "1 eV": 4.2, "1.25 eV": 4.7, "1.5 eV": 4.2, "2 eV": 4.8, "3 eV": 4.6, "5 eV": 15}, "colour_CIELAB": {"L*": 68, "a*": -1, "b*": 13, "C*": 13}, "sunlight_absorbed_by_an_opaque_piece_percent": 57, "daylight_through_a_10_nm_film_percent": 52, "width_of_hyperbolic_range_eV": 1.38, "absorption_of_a_small_sphere_in_water_um2_per_um3": {"400 to 700 nm": 14, "700 to 1350 nm": 4.2}, "mean_interband_ε2_from_800_to_2500_nm": 5.7}, "ground_state": {"method": "r²SCAN+rVV10", "program": "dft", "energy_above_hull_meV_per_atom": 49, "magnetic_order": "none"}, "notes_on_the_results": {"notes": ["A reflectance is a flat surface's at normal incidence, and the colour is that of its mirror reflection in daylight. They and ε are means over polarisations. The film is free-standing, and the sunlight is AM1.5G. The sphere is far smaller than the wavelength, and a value for a range is a mean over photon energy. The dip is the lowest clear local minimum from 390 to 750 nm, and its place is only rough.", "The crystal is so anisotropic that the film is calculated from the whole tensor of ε, and not from its mean. The film's value is the daylight that passes through flat grains which are much wider than the wavelength, averaged over all their orientations, for unpolarised light that falls face on. A single crystal 10 nm thick would pass 43 to 61%, depending on its orientation. A film whose grains are far smaller than its thickness would pass 52%, by Bruggeman's effective medium. We haven't tested either model of the grains against a measured film, and grains of a size between them can give a value outside both.", "The free electrons' plasma energy is 4.88 eV (7.5 along a, 3.5 along b and 1.6 perpendicular to the ab plane). The plasmon is given for light polarised in the direction in which the crystal conducts best. That polarisation's ε₁ first rises through zero at 2.64 eV, but with an ε₂ of 4.1 that is too damped to count as a plasmon. With such a loss a zero counts only if its width is under a fifth of its energy, and this one's width is 0.64 eV. The lowest zero that is sharp, or has little loss, is the plasmon at 8.74 eV.", "Up to 8 eV, the mean ε₂ of the transitions between bands has local peaks of 5.3 at 1.8 eV and 15 at 4.6 eV. For light polarised in the direction in which the crystal conducts best, the ε₂ of the transitions between bands is already over 1 at 0.3 eV, the lowest energy that is looked at, so no onset is given. A clear window, in which it stays under 1 just above the plasmon, is looked for only where the plasmon lies under 5 eV.", "At 633 nm, by axis, ε is −8.8 + 7.6i along a, 6.9 + 5.5i along b and 9.7 + 2.6i perpendicular to the ab plane. Depending on the polarisation, the reflectance runs from 27 to 68%, a contrast of 41 points.", "Between 0.5 and 5 eV, a small sphere of it in water absorbs with its most prominent peak at 2.44 eV, where its cross-section for each volume is 23 μm² per μm³ and ε is −2.9 + 4.4i for the polarisation that absorbs most. By 5 eV that cross-section has risen further, to 32. The sphere's plasmon needs ε₁ near −3.5 and a small ε₂.", "From 0.78 eV to 2.16 eV the crystal is hyperbolic: ε₁ is negative for one polarisation and positive for another, and in both larger in size than ε₂. The loss matters least at 1.03 eV, where ε is −49 + 16i along a and 7.1 + 2.3i perpendicular to the ab plane. Its lower end is set by the positive ε₁, and just beyond it ε is 2.5 + 2.7i perpendicular to the ab plane. Its upper end is set by the negative ε₁, and just beyond it ε is −6.4 + 6.5i along a.", "The remaining notes are on the crystal's structure and ground state.", "The crystal lies 49 meV per atom above another structure of this formula, one from the Materials Project in space group P2_1/m too but with its atoms arranged differently."]}, "run_times": {"this_property": ["r²SCAN+rVV10 single point with independent-particle optics (8 atoms, 440 k-points, 220-point k-mesh for the optics, 87 bands, k·p interpolation between the k-points): 21 s on 16 vCPUs (AMD EPYC)."]}}